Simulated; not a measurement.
{"formula": "KAg2CuTe2", "space_group": "C2/m", "property": "electric field gradients and quadrupole couplings", "method": {"name": "r²SCAN+rVV10", "program": "dft", "known_error": "In our tests on 74 crystals, 83 quadrupole couplings of various elements lay typically 10% from the measured ones, and within 25% four times in five, though small ones can be far off."}, "notes": ["The gradients are for atoms at rest. Vzz is the tensor's principal value of largest size. A coupling is the size of eQVzz/h, for the isotope's tabulated quadrupole moment Q (Stone, IAEA, INDC(NDS)-0833, 2021). A site's number counts its element's sites in the structure's order.", "Spin–orbit coupling is left out, which can move the gradients at and beside Te. In our tests it moved some heavy elements' by next to nothing, and Bi's in Bi₂Se₃ by over half.", "The remaining notes are on the crystal's structure and ground state.", "r²SCAN+rVV10 puts Cu's and Ag's filled d levels too high, so such a compound's gap is typically 0.6 to 1.1 eV too narrow, and can close."], "structure": {"cell": {"a": 16.594, "b": 4.434, "c": 8.993, "beta": 112.27}, "sites": [["K", "4i", 0.1371, 0, 0.0649], ["Ag", "4i", 0.0574, 0, 0.4133], ["Ag", "4i", 0.3119, 0, 0.551], ["Cu", "4i", 0.4147, 0, 0.3845], ["Te", "4i", 0.1959, 0, 0.7077], ["Te", "4i", 0.4913, 0, 0.7849]], "relaxed_in": "r²SCAN+rVV10", "starting_structure": "a calculated one, made by putting other elements into a structure from the Materials Project or the Crystallography Open Database and relaxing it with the learned potential PET-OMat"}, "values": {"sites": {"K": {"Vzz_1e21_V_per_m2": -0.48, "asymmetry": 0.66, "isotope": "39K", "quadrupole_coupling_size_MHz": 0.704, "highest_NQR_line_MHz": 0.377}, "Ag1": {"Vzz_1e21_V_per_m2": 10.4, "asymmetry": 0.22}, "Ag2": {"Vzz_1e21_V_per_m2": -6.31, "asymmetry": 0.56}, "Cu": {"Vzz_1e21_V_per_m2": 2.88, "asymmetry": 0.72, "Vzz_axis": "at 76° to its shortest bond (to Te)", "isotope": "63Cu", "quadrupole_coupling_size_MHz": 15.3, "highest_NQR_line_MHz": 8.31}, "Te1": {"Vzz_1e21_V_per_m2": 10.8, "asymmetry": 0.12}, "Te2": {"Vzz_1e21_V_per_m2": 19.8, "asymmetry": 0.24}}}, "ground_state": {"method": "r²SCAN+rVV10", "program": "dft", "energy_above_hull_meV_per_atom": 27, "magnetic_order": "none"}, "notes_on_the_results": {"notes": ["By Löwdin's projections, Cu's d orbitals hold 9.85 electrons, and dxy + dx²−y² − (dxz + dyz)/2 − dz² is −0.01, with z along the axis of Vzz. These counts move charge from anions to cations, so they compare only between sites with like neighbours, and to about 0.03 electron. A positive imbalance makes Vzz more positive, but uneven p orbitals, which aren't counted, often outweigh it."]}, "run_times": {"this_property": ["r²SCAN+rVV10 single point with electric field gradients (12 atoms, 144 k-points): 15 s on 16 vCPUs (Intel Xeon).", "r²SCAN+rVV10 single point (12 atoms, 144 k-points): 20 s on 16 vCPUs (Intel Xeon).", "Together these used 9.3 vCPU-minutes."]}}